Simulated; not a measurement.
{"material": "amorphous SiO₂/largely crystalline HfO₂ with an oxide layer of 50% Rb and 50% Sr, at 10.9×10¹⁴ cations/cm²", "family": "thinner and thicker dipole layers between amorphous silica and largely crystalline hafnia", "design": {"dopant": "Rb", "codopant": "Sr", "share": 50, "cations": 12}, "added_cations_1e14_per_cm2": {"Rb": 5.44, "Sr": 5.44}, "method": "Learned potentials made this structure. NEP89 quenched the two films, and PET-MAD relaxed them, and then, with every mass set to 25 u, melted the middle of the stack at 5000 K, held it at 3200 K for 4.5 ps, cooled it to 1400 K in 9 ps and then to 100 K, and relaxed it. r²SCAN at 500 eV (PAW, Γ point, dipole correction) then relaxed it for up to 12 steps, towards 0.12 eV/Å. Atoms tagged 0 stayed where the potentials put them, and those tagged 2 moved as one body. The undoped stacks' and crystalline oxides' values were calculated beforehand in the DFT code, with the same PAW files. A threshold shift is the vacuum step of a blank, which is the same stack with a layer of HfO₂, less this stack's. The blank's layer has as many cations as this one. What HSE06 adds to the blank is taken from a blank with eight. No cell was tested for whether bonds still join the silica to the hafnia.", "check_against_measurements": "At this dose the method failed its check. With La, Al and Y, mean shifts from the blank were 0.37 V off, where predicting no shift gives 0.29, though the three came out in the measured order. From the stack with no layer, which wasn't the check's zero, they were 0.20 V off. The measured values were interpolated or scaled from other doses, and the other elements and quantities are unchecked at this one. No measured shift was compared for Rb. Measured with Sr alone, in other stacks: the most negative of five caps of unknown dose (Kirsch et al., Applied Physics Letters, 2008), whose shifts were 0.25 to 0.6 V in size (Sivasubramani et al., VLSI Symposium 2007).", "limits": "There is no silicon channel, gate metal or fixed charge, and the layer was put at the interface by hand. The potentials have no explicit long-range electrostatics. PET-MAD's energies favour large dipoles more than r²SCAN's do, so it probably exaggerates differences between layers. The slab's free faces can set its gap. The melt's height is fixed by an assumed volume for each oxide, which the added thickness mostly repeats.", "note": "This is one small glass. Its step scatters from glass to glass by 0.6 to 1.2 V, depending on the layer, so only the mean of many is a prediction. A state's shares are as the DFT code divides it among the atoms, and another division would give other shares.", "zero_of_the_shifts": "The blank only adds HfO₂ to HfO₂, which should shift nothing, yet its vacuum step lies 0.41 ± 0.05 V from that of the stack with no layer, for an unknown cause. So the zero of these shifts is unsure by about that much, and those from the blank were mostly more negative than the measured ones.", "threshold_shift_of_all_cells_V": {"mean": -2.36, "standard_error": 0.113, "cells": 120, "mean_from_the_stack_with_no_layer": -1.944}, "r2SCAN": {"vacuum_step_hafnia_less_silica_eV": 0.22, "slab_gap_eV": 3.074, "highest_filled_state_shares": {"O": 0.92, "Si": 0.0, "Hf": 0.01, "Sr": 0.07, "Rb": 0.0}, "lowest_empty_state_shares": {"O": 0.63, "Si": 0.22, "Hf": 0.01, "Sr": 0.08, "Rb": 0.06}, "threshold_shift_V": -1.304, "largest_force_left_eV_per_angstrom": 0.1, "dopants": {"Rb": {"effective_coordination_number": 5.55, "oxygen_bond_angstrom": 2.883, "share_of_its_oxygens_on_Si": 0.65, "share_of_its_oxygens_on_Hf": 0.35}, "Sr": {"effective_coordination_number": 4.76, "oxygen_bond_angstrom": 2.462, "share_of_its_oxygens_on_Si": 0.3, "share_of_its_oxygens_on_Hf": 0.67}}, "Si_O_Si_bridges": 45, "oxygens_on_one_Si": 6, "O_O_bonds": 0}, "structure_from_the_learned_potentials": {"cell_angstrom": [10.5, 10.5, 31.0], "elements": "O O O Si O O Si O O Si Si Si O O Si Si O Si O Si O Si Si Si O O Si O Si O O O Si Si O O Si O O Si O O Si O O O O O O O O O O Si O Si Si O O Si O O O O O O O O Si O O O O O O O Hf Hf Hf Hf Hf Hf O Hf O Hf O O O O Hf O Hf O O O Hf O O Hf O O O O O O Hf Hf O O O O Hf Hf O O O O O O O O O O Hf O O O O O Hf Hf Hf Hf O Hf O Hf O O O O O Hf Sr Rb O O O Rb Sr O Sr Rb Rb O O O Sr O Rb Sr O Rb Sr", "tags": "100100001000001110111101111100100010100001000010111100110001100001110101211222212111111212221122221122111111212121212111212221212211222212121221111111111111111111111", "positions_angstrom": [[1.719, 0.101, 13.022], [1.394, 6.51, 7.633], [8.62, 4.161, 5.376], [0.988, 6.982, 11.333], [8.257, 10.079, 8.915], [5.277, 7.773, 5.847], [3.845, 8.242, 6.415], [9.301, 0.424, 6.814], [5.131, 8.367, 10.316], [4.896, 7.31, 9.126], [1.675, 0.043, 9.001], [8.517, 4.153, 8.503], [9.757, 8.275, 7.547], [2.667, 0.768, 7.964], [8.596, 9.92, 10.556], [6.877, 2.05, 11.286], [3.992, 9.552, 12.326], [6.628, 7.547, 6.701], [4.37, 5.937, 9.785], [2.276, 1.52, 13.811], [3.97, 2.359, 10.069], [7.825, 7.632, 12.548], [4.367, 3.67, 6.418], [4.917, 8.281, 11.92], [8.148, 8.473, 11.164], [10.051, 4.222, 11.866], [8.565, 4.671, 11.529], [6.242, 8.178, 12.795], [2.022, 5.938, 6.25], [6.277, 7.185, 8.268], [0.256, 6.756, 12.69], [3.202, 4.806, 6.284], [3.911, 0.792, 6.953], [8.727, 9.536, 7.465], [6.519, 2.466, 9.748], [3.847, 7.892, 8.019], [2.438, 9.793, 11.808], [3.892, 2.138, 5.995], [4.679, 3.568, 8.008], [0.535, 7.675, 8.353], [0.061, 2.708, 6.544], [7.751, 3.245, 11.923], [7.195, 4.681, 6.046], [7.486, 8.92, 6.633], [1.434, 8.998, 8.597], [0.747, 5.16, 5.533], [1.904, 8.338, 11.448], [3.81, 9.864, 6.173], [0.227, 7.064, 9.847], [10.08, 10.235, 10.967], [7.681, 0.651, 11.304], [2.775, 2.305, 12.401], [7.202, 4.192, 7.584], [10.064, 4.243, 6.195], [7.858, 5.998, 12.177], [3.716, 5.708, 11.269], [5.148, 2.332, 8.936], [7.341, 6.294, 5.985], [0.371, 0.977, 8.8], [4.122, 2.704, 11.66], [2.348, 0.189, 10.457], [2.702, 7.331, 5.661], [9.688, 4.899, 7.646], [8.979, 2.593, 8.62], [5.714, 4.137, 5.568], [2.119, 5.749, 11.094], [4.28, 4.311, 11.822], [8.33, 4.848, 9.911], [9.943, 1.676, 7.668], [5.486, 1.952, 12.135], [5.21, 1.019, 7.949], [3.42, 1.312, 14.84], [9.965, 0.853, 25.624], [5.133, 5.722, 19.473], [6.736, 2.132, 20.846], [1.216, 3.246, 23.609], [2.968, 4.663, 24.09], [1.215, 2.001, 25.196], [8.221, 7.245, 25.2], [1.244, 6.862, 17.666], [6.468, 4.664, 24.089], [9.303, 5.494, 20.013], [2.669, 1.797, 21.756], [8.064, 8.6, 21.434], [0.587, 5.434, 19.23], [4.764, 8.996, 21.383], [10.261, 1.798, 21.192], [8.227, 8.495, 23.617], [4.349, 0.402, 17.731], [1.217, 5.774, 23.809], [9.968, 9.91, 24.102], [1.219, 8.495, 23.616], [1.252, 0.361, 21.346], [10.006, 9.71, 21.892], [9.971, 8.542, 25.579], [2.967, 8.544, 25.572], [8.217, 1.998, 25.194], [2.965, 3.296, 25.565], [6.148, 7.508, 16.991], [5.937, 0.918, 18.718], [9.966, 3.294, 25.57], [4.716, 0.525, 23.806], [9.756, 4.463, 21.804], [10.027, 7.457, 17.114], [6.541, 9.884, 22.079], [2.949, 4.935, 22.071], [4.692, 5.72, 21.459], [6.256, 7.425, 18.885], [4.719, 5.778, 23.801], [9.343, 7.111, 21.087], [6.464, 3.295, 25.56], [4.751, 0.442, 20.495], [2.965, 9.912, 24.099], [6.376, 4.066, 19.712], [2.972, 6.101, 25.618], [6.268, 7.425, 21.303], [8.219, 0.522, 23.81], [8.501, 3.558, 19.699], [1.673, 0.278, 19.43], [6.022, 2.889, 18.173], [2.966, 0.855, 25.621], [1.808, 8.018, 19.319], [1.214, 0.523, 23.812], [4.714, 3.252, 23.606], [6.466, 9.913, 24.098], [6.493, 4.644, 21.875], [6.468, 6.102, 25.617], [2.368, 8.533, 16.87], [8.222, 3.246, 23.608], [8.219, 5.775, 23.806], [8.604, 2.734, 21.563], [4.625, 2.03, 21.68], [4.715, 2.001, 25.19], [4.72, 7.248, 25.196], [9.967, 6.1, 25.622], [9.968, 4.661, 24.094], [7.617, 5.765, 18.913], [1.218, 7.246, 25.201], [4.456, 3.522, 20.454], [6.47, 8.544, 25.57], [3.665, 7.337, 21.451], [4.718, 8.5, 23.614], [6.464, 0.855, 25.619], [2.967, 9.472, 18.481], [1.335, 7.282, 21.536], [5.685, 10.262, 15.222], [1.854, 5.613, 16.275], [2.842, 9.705, 22.009], [8.465, 7.93, 13.954], [0.439, 8.741, 14.628], [10.184, 1.795, 12.134], [8.905, 4.427, 15.612], [8.348, 2.875, 17.139], [1.602, 3.9, 9.21], [9.703, 9.874, 18.264], [4.644, 8.637, 19.327], [7.555, 8.912, 19.536], [7.414, 0.641, 17.53], [1.515, 3.622, 20.83], [4.159, 6.874, 12.288], [3.224, 2.968, 16.985], [8.14, 6.616, 15.975], [0.915, 2.289, 14.198], [4.049, 6.915, 15.287], [0.35, 4.777, 14.34]]}, "structure_after_r2SCAN": {"cell_angstrom": [10.5, 10.5, 31.0], "elements": "O O O Si O O Si O O Si Si Si O O Si Si O Si O Si O Si Si Si O O Si O Si O O O Si Si O O Si O O Si O O Si O O O O O O O O O O Si O Si Si O O Si O O O O O O O O Si O O O O O O O Hf Hf Hf Hf Hf Hf O Hf O Hf O O O O Hf O Hf O O O Hf O O Hf O O O O O O Hf Hf O O O O Hf Hf O O O O O O O O O O Hf O O O O O Hf Hf Hf Hf O Hf O Hf O O O O O Hf Sr Rb O O O Rb Sr O Sr Rb Rb O O O Sr O Rb Sr O Rb Sr", "tags": "100100001000001110111101111100100010100001000010111100110001100001110101211222212111111212221122221122111111212121212111212221212211222212121221111111111111111111111", "positions_angstrom": [[1.689, 0.101, 13.016], [1.394, 6.51, 7.633], [8.62, 4.161, 5.376], [0.961, 6.962, 11.304], [8.257, 10.079, 8.915], [5.277, 7.773, 5.847], [3.845, 8.242, 6.415], [9.301, 0.424, 6.814], [5.091, 8.387, 10.297], [4.896, 7.31, 9.126], [1.675, 0.043, 9.001], [8.517, 4.153, 8.503], [9.757, 8.275, 7.547], [2.667, 0.768, 7.964], [8.565, 9.967, 10.561], [6.805, 2.051, 11.298], [3.952, 9.521, 12.324], [6.628, 7.547, 6.701], [4.417, 5.92, 9.77], [2.272, 1.502, 13.798], [3.955, 2.345, 10.057], [7.831, 7.643, 12.477], [4.367, 3.67, 6.418], [4.886, 8.271, 11.899], [8.159, 8.479, 11.095], [10.008, 4.073, 11.868], [8.548, 4.63, 11.559], [6.236, 8.143, 12.719], [2.022, 5.938, 6.25], [6.277, 7.185, 8.268], [0.199, 6.633, 12.618], [3.202, 4.806, 6.284], [3.911, 0.792, 6.953], [8.727, 9.536, 7.465], [6.51, 2.474, 9.753], [3.847, 7.892, 8.019], [2.399, 9.786, 11.818], [3.892, 2.138, 5.995], [4.679, 3.568, 8.008], [0.535, 7.675, 8.353], [0.061, 2.708, 6.544], [7.646, 3.257, 11.955], [7.195, 4.681, 6.046], [7.486, 8.92, 6.633], [1.434, 8.998, 8.597], [0.747, 5.16, 5.533], [1.814, 8.342, 11.496], [3.81, 9.864, 6.173], [0.196, 7.07, 9.833], [10.003, 10.38, 11.046], [7.565, 0.627, 11.32], [2.704, 2.328, 12.382], [7.202, 4.192, 7.584], [10.064, 4.243, 6.195], [7.863, 5.993, 12.164], [3.707, 5.696, 11.22], [5.148, 2.332, 8.936], [7.341, 6.294, 5.985], [0.371, 0.977, 8.8], [4.064, 2.689, 11.651], [2.359, 0.151, 10.449], [2.702, 7.331, 5.661], [9.688, 4.899, 7.646], [8.979, 2.593, 8.62], [5.714, 4.137, 5.568], [2.118, 5.771, 11.015], [4.233, 4.301, 11.806], [8.345, 4.819, 9.928], [9.943, 1.676, 7.668], [5.418, 1.94, 12.143], [5.21, 1.019, 7.949], [3.486, 1.294, 14.737], [9.876, 0.672, 25.246], [5.089, 5.508, 19.083], [6.711, 1.871, 20.504], [1.127, 3.065, 23.231], [2.88, 4.482, 23.712], [1.127, 1.819, 24.818], [8.133, 7.064, 24.822], [1.302, 6.646, 17.417], [6.379, 4.483, 23.711], [9.237, 5.322, 19.655], [2.602, 1.591, 21.381], [7.982, 8.536, 21.072], [0.561, 5.289, 18.963], [4.668, 8.778, 21.02], [10.194, 1.623, 20.87], [8.139, 8.313, 23.239], [4.556, 0.041, 17.434], [1.129, 5.592, 23.431], [9.88, 9.728, 23.724], [1.131, 8.314, 23.238], [1.195, 0.167, 20.935], [9.893, 9.542, 21.492], [9.883, 8.36, 25.201], [2.878, 8.362, 25.194], [8.128, 1.817, 24.816], [2.877, 3.115, 25.187], [6.191, 7.399, 16.689], [6.161, 0.5, 18.436], [9.878, 3.113, 25.192], [4.628, 0.344, 23.428], [9.669, 4.336, 21.448], [10.105, 7.107, 16.697], [6.424, 9.722, 21.724], [2.884, 4.702, 21.688], [4.615, 5.49, 21.072], [6.207, 7.234, 18.577], [4.63, 5.596, 23.423], [9.201, 7.058, 20.51], [6.376, 3.113, 25.182], [4.651, 0.2, 20.112], [2.877, 9.73, 23.721], [6.327, 3.826, 19.332], [2.883, 5.919, 25.24], [6.236, 7.253, 20.898], [8.131, 0.34, 23.432], [8.46, 3.373, 19.351], [1.648, 0.177, 19.018], [6.09, 2.549, 17.881], [2.878, 0.674, 25.243], [1.705, 7.943, 19.006], [1.126, 0.342, 23.434], [4.626, 3.07, 23.228], [6.378, 9.731, 23.72], [6.434, 4.425, 21.479], [6.38, 5.92, 25.239], [2.43, 8.295, 16.564], [8.134, 3.065, 23.23], [8.131, 5.593, 23.428], [8.53, 2.551, 21.21], [4.556, 1.786, 21.295], [4.627, 1.82, 24.812], [4.632, 7.066, 24.818], [9.879, 5.918, 25.244], [9.88, 4.48, 23.716], [7.576, 5.575, 18.495], [1.13, 7.065, 24.823], [4.42, 3.288, 20.065], [6.381, 8.362, 25.192], [3.587, 7.101, 21.114], [4.63, 8.318, 23.236], [6.376, 0.673, 25.241], [2.984, 9.318, 18.139], [1.248, 7.085, 21.17], [5.718, 10.127, 14.961], [2.003, 5.32, 16.166], [2.743, 9.499, 21.62], [8.477, 8.006, 13.857], [0.472, 8.644, 14.5], [9.849, 1.722, 12.56], [8.855, 4.168, 15.173], [8.381, 2.681, 16.841], [1.282, 3.667, 9.626], [9.708, 9.513, 17.956], [4.52, 8.31, 18.998], [7.256, 9.056, 19.214], [7.585, 0.452, 17.121], [1.413, 3.42, 20.503], [4.125, 6.865, 12.244], [3.34, 2.732, 17.018], [8.113, 6.377, 15.664], [0.923, 2.22, 14.289], [4.164, 6.56, 15.144], [0.447, 4.697, 14.299]]}, "run_times": ["melt and quench of 2 cells with the learned potential PET-MAD, 64 runs (165 atoms): 2,137 to 5,387 s each on 4 vCPUs (AMD EPYC, Intel Xeon).", "r²SCAN relaxation, 121 runs (165 atoms): 129 to 1,321 s each on 16 vCPUs (AMD EPYC, Intel Xeon).", "HSE06 single point, 4 runs (165 atoms): 450 to 978 s each on 16 vCPUs (AMD EPYC, Intel Xeon)."]}